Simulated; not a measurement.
{"formula": "KTh2Se6", "space_group": "Immm", "property": "plasma frequency and Fermi velocity", "method": {"name": "r²SCAN+rVV10", "program": "The DFT code and BoltzTraP2 26.3.1", "known_error": "In our tests on 28 metals, its plasma frequencies missed the measured ones by 13% in the median and were mostly too high, most of all in the magnets Fe and FeSn, at 1.7 and 2.6 times the measured."}, "notes": ["BoltzTraP2 interpolated the bands from 1104 irreducible k-points. The sums over the Fermi surface are at 300 K, without spin–orbit coupling. The plasma frequency is Drude's, unscreened. All electrons are taken to have one mean free path λ, which isn't calculated. Correlations that make electrons heavier are left out."], "caution": "Some of these results are doubtful; see the notes after them.", "structure": {"cell": {"a": 4.214, "b": 5.564, "c": 21.825}, "sites": [["K", "2a", 0, 0, 0], ["Th", "4j", 0.5, 0, 0.3237], ["Se", "4i", 0, 0, 0.2275], ["Se", "8l", 0, 0.2456, 0.399]], "relaxed_in": "r²SCAN+rVV10", "starting_structure": "a calculated one from the Materials Project"}, "values": {"plasma_frequency_eV": 4.0, "rms_fermi_velocity_1e5_m_per_s": 14.6, "resistivity_times_mean_free_path_1e-16_ohm_m2": 44.5, "lowest_plasma_frequency_eV": 0.16, "highest_plasma_frequency_eV": 6.93, "resistivity_times_mean_free_path_along_best_axis_1e-16_ohm_m2": 14.8, "resistivity_times_mean_free_path_along_worst_axis_1e-16_ohm_m2": null}, "ground_state": {"method": "r²SCAN+rVV10", "program": "dft", "energy_above_hull_meV_per_atom": 0, "magnetic_order": "none"}, "notes_on_the_results": {"notes": ["The plasma frequency is 6.93 eV along b, 0.17 along a and 0.16 along c, with a root mean square of 4.00. On their own k-mesh, these sums have 0.082 states per eV and atom at the Fermi level.", "The resistivity times λ is 14.8 × 10⁻¹⁶ Ω m² along b, 24000 along a and 28000 along c, with a harmonic mean of 44.5. A product of over 999 isn't given as a value, since it is only rough, and the k-mesh's noise can make it far too low.", "A plasma frequency under 0.2 eV may be mostly the k-mesh's noise.", "Its free electrons move almost only along one direction. Such a metal often opens a gap by a Peierls distortion, which needs a larger cell or less symmetry than the relaxation allows."]}, "run_times": {"this_property": ["r²SCAN+rVV10 single point with band energies, 7 runs (9 atoms, 240 k-points): from 9 s (bands at 65 k-points) to 39 s (bands at 1,104 k-points) on 16 vCPUs (AMD EPYC), summing to 2.3 min.", "BoltzTraP2, band interpolation and Boltzmann transport, 4 runs (9 atoms, 2 bands): from 2 s (65 irreducible k-points) to 4 s (1,104 irreducible k-points) on 4 vCPUs (AMD EPYC), summing to 10 s.", "Together these used 38 vCPU-minutes."]}}